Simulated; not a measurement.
{"formula": "Rb4PbNp3O12", "space_group": "Im-3m", "property": "electric field gradients and quadrupole couplings", "method": {"name": "r²SCAN+U (U = 1 eV on Np)", "program": "dft", "known_error": "In our tests on 74 crystals, none a known magnet or with a U, 83 quadrupole couplings lay typically 10% from the measured ones, but small ones can be far off, and in four salts with nearly degenerate d orbitals Fe's Mössbauer splittings were mostly 1.6 to 3 times too large."}, "notes": ["The gradients are for atoms at rest. Vzz is the tensor's principal value of largest size. A coupling is the size of eQVzz/h, for the isotope's tabulated quadrupole moment Q (Stone, IAEA, INDC(NDS)-0833, 2021). A site's number counts its element's sites in the structure's order.", "Spin–orbit coupling is left out, which can move the gradients at and beside Pb and Np. In our tests it moved some heavy elements' by next to nothing, and Bi's in Bi₂Se₃ by over half.", "The gradients are those of the magnetic state, whose order, uneven filling of the orbitals or slight distortion can give a site a gradient or an asymmetry that the structure's symmetry forbids. Where it makes a site's atoms differ, the largest is given. An NQR line leaves out the hyperfine field of that order, which would split it.", "The remaining notes are on the crystal's structure and ground state.", "The ground state's moments on neptunium are the spins alone, without the orbital moments that spin–orbit coupling brings. The real moments on neptunium, and their order, may be quite different, or they may vanish.", "With spin–orbit coupling a gap in r²SCAN+U is usually too narrow, so it needn't be nearer the real one than the gap without.", "r²SCAN+U can choose the wrong magnetic order, or give one to a crystal that really has none."], "caution": "The crystal's structure or ground state is in some doubt; see the notes after the results.", "values": {"sites": {"Rb": {"Vzz_1e21_V_per_m2": 3.35, "asymmetry": 0.0, "Vzz_axis": "along ⟨111⟩", "isotope": "87Rb", "quadrupole_coupling_size_MHz": 10.8, "highest_NQR_line_MHz": 5.4}, "Pb": {"Vzz_1e21_V_per_m2": 0.0}, "Np": {"Vzz_1e21_V_per_m2": null}, "O1": {"Vzz_1e21_V_per_m2": 4.13, "asymmetry": 0.0, "isotope": "17O", "quadrupole_coupling_size_MHz": 2.56, "highest_NQR_line_MHz": 0.767}, "O2": {"Vzz_1e21_V_per_m2": 5.19, "asymmetry": 0.0, "isotope": "17O", "quadrupole_coupling_size_MHz": 3.21, "highest_NQR_line_MHz": 0.964}}}, "structure": {"cell": {"a": 8.726}, "sites": [["Rb", "8c", 0.25, 0.25, 0.25], ["Pb", "2a", 0, 0, 0], ["Np", "6b", 0, 0.5, 0.5], ["O", "12d", 0.25, 0, 0.5], ["O", "12e", 0.2813, 0, 0]], "relaxed_in": "r²SCAN+U (U = 1 eV on Np)", "starting_structure": "a calculated one from the Alexandria database"}, "ground_state": {"method": "r²SCAN+U", "program": "dft", "energy_above_hull_meV_per_atom": 0, "magnetic_order": "antiferromagnetic"}, "notes_on_the_results": {"notes": ["In 10²¹ V/m², Vzz comes out as +37.8 (asymmetry 0.00) at Np. That isn't given as a value, since the f shell may be partly filled, and this calculation can't be relied on for which of its orbitals are filled.", "Among the atoms of Rb, Vzz lies along 4 different directions.", "The remaining notes are on the crystal's structure and ground state.", "The electrons with a U may settle in several states, and this is the lowest that a search found in this cell.", "The ground state's band edges weren't searched for again with spin–orbit coupling, so its gap with that may be too wide."]}, "run_times": {"this_property": ["r²SCAN+U single point with electric field gradients (40 atoms, 54 k-points, spin-polarised): 30 s on 16 vCPUs (AMD EPYC)."]}}